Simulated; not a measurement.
{"formula": "Ir12In2Si7", "space_group": "P-6", "property": "orbital make-up of the electronic states", "method": {"name": "r²SCAN, with Löwdin's projections of the states", "program": "our DFT code", "known_error": "In our tests on 61 crystals, our DFT code and VASP agreed within 0.05 eV on a centre and 1 point on a share nine times in ten, but another choice of orbitals often changes a share by 10 to 60% of itself, and typically moves a centre by 0.1 eV, or by 0.3 for an early metal's d and 0.7 for a metal's p."}, "notes": ["Our DFT code projects the states on free atoms' orbitals, made orthogonal by Löwdin's method, and our own script averages over energy, so counts and shares are approximate.", "A shell's centre is the mean energy of the middle 80% of its filled states, over all its element's atoms, and its marks are the means around their 10% and 90% points. Its count includes its share of the bonds, so a formally empty shell has one too.", "Energies are from the Fermi level, and states are counted down to −12 eV, or −17 for In 5s, In 5p and Si 3p. A shell may have gaps between its marks, so its centre is a mean and needn't be a level. Weight in a distant band can pull a mark far out, and the centre too.", "Densities of states are of both spins, and are converged to about 5%, except beside narrow peaks and in dips. Those at the Fermi level are averaged over about 0.1 eV, so beside a steep edge they take in its tail.", "The rest of the states lies in shells that aren't named, such as most elements' outer s, or in no orbital, as between the atoms. Most metals' empty p shells aren't projected on, so their neighbours' counts and shares take in part of that weight.", "These states are calculated without spin–orbit coupling, which would split In 5p and Ir 5d."], "values": {"filled_shells": {"Ir 5d": {"electrons_per_atom": 8.1, "centre_eV": -3.32, "lower_mark_eV": -6.3, "upper_mark_eV": -1.0}, "In 5s": {"electrons_per_atom": 1.1, "centre_eV": -5.88, "lower_mark_eV": -9.4, "upper_mark_eV": -1.7}, "In 5p": {"electrons_per_atom": 1.9, "centre_eV": -4.7, "lower_mark_eV": -10.4, "upper_mark_eV": -1.1}, "Si 3p": {"electrons_per_atom": 2.7, "centre_eV": -5.08, "lower_mark_eV": -7.8, "upper_mark_eV": -1.6}}, "states_at_the_fermi_level_per_eV_per_atom": 0.35, "mean_states_per_eV_per_atom_in_ranges_from_the_fermi_level": {"−1.5 to 0 eV": 0.69, "−0.3 to 0 eV": 0.51, "0 to 0.3 eV": 0.28, "0 to 1.5 eV": 0.32}, "shares_at_the_fermi_level_percent": {"Ir 5d": 72, "Si 3p": 14, "In 5p": 3, "In 5s": 1, "the rest": 11}, "states_at_the_fermi_level_per_eV_per_atom_of_its_element": {"Ir 5d": 0.44, "In 5s": 0.029, "In 5p": 0.11, "Si 3p": 0.15}}, "structure": {"cell": {"a": 9.798, "c": 3.725}, "sites": [["Ir", "3j", 0.1208, 0.4116, 0], ["Ir", "3j", 0.3987, 0.2102, 0], ["Ir", "3k", 0.0444, 0.7846, 0.5], ["Ir", "3k", 0.5315, 0.0858, 0.5], ["In", "1a", 0, 0, 0], ["In", "1d", "1/3", "2/3", 0.5], ["Si", "1e", "2/3", "1/3", 0], ["Si", "3j", 0.0657, 0.6241, 0], ["Si", "3k", 0.2644, 0.0377, 0.5]], "relaxed_in": "r²SCAN", "starting_structure": "a calculated one from the Alexandria database"}, "ground_state": {"method": "r²SCAN", "program": "our DFT code", "energy_above_hull_meV_per_atom": 83, "magnetic_order": "none"}, "notes_on_the_results": {"notes": ["Within 1.5 eV of the Fermi level the density of states, per eV and atom and averaged over about 0.1 eV, is highest (1.10) at the lower end of that range. Within 1.5 eV of the Fermi level it is lowest (0.12) at +0.45 eV."]}, "run_times": {"this_property": ["Our DFT code, r²SCAN single point with density of states (21 atoms, 250 k-points, 1,152-point k-mesh for the density of states): 1.7 min on 16 vCPUs (Intel Xeon)."]}}